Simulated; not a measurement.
{"formula": "LaMgMnSi2", "space_group": "I-4m2", "property": "orbital make-up of the electronic states", "method": {"name": "r²SCAN, with Löwdin's projections of the states", "program": "our DFT code", "known_error": "In our tests on 61 crystals, our DFT code and VASP agreed within 0.05 eV on a centre and 1 point on a share nine times in ten, but another choice of orbitals often changes a share by 10 to 60% of itself, and typically moves a centre by 0.1 eV, or by 0.3 for an early metal's d and 0.7 for a metal's p."}, "notes": ["Our DFT code projects the states on free atoms' orbitals, made orthogonal by Löwdin's method, and our own script averages over energy, so counts and shares are approximate.", "A shell's centre is the mean energy of the middle 80% of its filled states, over all its element's atoms, and its marks are the means around their 10% and 90% points. Its count includes its share of the bonds, so a formally empty shell has one too.", "Energies are from the Fermi level, and states are counted down to −12 eV, or −17 for La 5d and Si 3p. A shell may have gaps between its marks, so its centre is a mean and needn't be a level. Weight in a distant band can pull a mark far out, and the centre too.", "Densities of states are of both spins, and are converged to about 5%, except beside narrow peaks and in dips. Those at the Fermi level are averaged over about 0.1 eV, so beside a steep edge they take in its tail.", "The rest of the states lies in shells that aren't named, such as most elements' outer s, or in no orbital, as between the atoms. Most metals' empty p shells aren't projected on, so their neighbours' counts and shares take in part of that weight.", "The d shell of La is wide enough to take in part of the neighbours' states, so its weight in the filled states and at the Fermi level can be too high.", "The f shell of La is empty in the free atom, so its count is mixed in from other states, and its weight in the filled states and at the Fermi level depends much on the projection.", "The remaining notes are on the crystal's structure and ground state.", "r²SCAN can give a metal moments that are too large, or that the real one lacks, and can choose the wrong order."], "structure": {"cell": {"a": 4.26, "c": 10.998}, "sites": [["La", "2a", 0, 0, 0], ["Mg", "2c", 0, 0.5, 0.25], ["Mn", "2d", 0, 0.5, 0.75], ["Si", "4e", 0, 0, 0.3889]], "relaxed_in": "r²SCAN", "starting_structure": "a calculated one from the Open Quantum Materials Database"}, "values": {"filled_shells": {"La 5d": {"electrons_per_atom": 2.4, "centre_eV": -2.58, "lower_mark_eV": -7.5, "upper_mark_eV": -0.6}, "La 4f": {"electrons_per_atom": 0.2, "centre_eV": -1.86, "lower_mark_eV": -5.2, "upper_mark_eV": -0.3}, "Mn 3d": {"electrons_per_atom": 5.6, "centre_eV": -3.3, "lower_mark_eV": -4.3, "upper_mark_eV": -1.3}, "Si 3p": {"electrons_per_atom": 3.4, "centre_eV": -2.96, "lower_mark_eV": -5.6, "upper_mark_eV": -1.2}}, "states_at_the_fermi_level_per_eV_per_atom": 0.28, "mean_states_per_eV_per_atom_in_ranges_from_the_fermi_level": {"−1.5 to 0 eV": 0.37, "−0.3 to 0 eV": 0.24, "0 to 0.3 eV": 0.4, "0 to 1.5 eV": 0.67}, "shares_at_the_fermi_level_percent": {"La 5d": 30, "Mn 3d": 27, "Si 3p": 22, "La 4f": 5, "the rest": 15}, "states_at_the_fermi_level_per_eV_per_atom_of_its_element": {"La 5d": 0.43, "La 4f": 0.07, "Mn 3d": 0.38, "Si 3p": 0.16}}, "ground_state": {"method": "r²SCAN", "program": "our DFT code", "energy_above_hull_meV_per_atom": 21, "magnetic_order": "ferromagnetic"}, "notes_on_the_results": {"notes": ["Within 1.5 eV of the Fermi level the density of states, per eV and atom and averaged over about 0.1 eV, is highest (0.91) at +1.40 eV. Within 1.5 eV of the Fermi level it is lowest (0.23) at −0.20 eV."]}, "run_times": {"this_property": ["Our DFT code, r²SCAN single point with density of states (5 atoms, 9×9×9 k-mesh, 17×17×17 k-mesh for the density of states, spin-polarised): 37 s on 16 vCPUs (Intel Xeon)."]}}